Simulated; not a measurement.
{"formula": "Ru2Rh9Pt", "space_group": "P4/mmm", "property": "orbital make-up of the electronic states", "method": {"name": "r²SCAN, with Löwdin's projections of the states", "program": "our DFT code", "known_error": "In our tests on 61 crystals, our DFT code and VASP agreed within 0.05 eV on a centre and 1 point on a share nine times in ten, but another choice of orbitals often changes a share by 10 to 60% of itself, and typically moves a centre by 0.1 eV, or by 0.3 for an early metal's d and 0.7 for a metal's p."}, "notes": ["Our DFT code projects the states on free atoms' orbitals, made orthogonal by Löwdin's method, and our own script averages over energy, so counts and shares are approximate.", "A shell's centre is the mean energy of the middle 80% of its filled states, over all its element's atoms, and its marks are the means around their 10% and 90% points. Its count includes its share of the bonds, so a formally empty shell has one too.", "Energies are from the Fermi level, and states are counted down to −12 eV. A shell may have gaps between its marks, so its centre is a mean and needn't be a level. Weight in a distant band can pull a mark far out, and the centre too.", "Densities of states are of both spins, and are converged to about 5%, except beside narrow peaks and in dips. Those at the Fermi level are averaged over about 0.1 eV, so beside a steep edge they take in its tail.", "The rest of the states lies in shells that aren't named, such as most elements' outer s, or in no orbital, as between the atoms. Most metals' empty p shells aren't projected on, so their neighbours' counts and shares take in part of that weight.", "These states are calculated without spin–orbit coupling, which would split Pt 5d."], "structure": {"cell": {"a": 3.803, "c": 11.456}, "sites": [["Ru", "2g", 0, 0, 0.331], ["Rh", "1c", 0.5, 0.5, 0], ["Rh", "2e", 0, 0.5, 0.5], ["Rh", "2h", 0.5, 0.5, 0.336], ["Rh", "4i", 0, 0.5, 0.1718], ["Pt", "1a", 0, 0, 0]], "relaxed_in": "r²SCAN", "starting_structure": "a calculated one from the Alexandria database"}, "values": {"filled_shells": {"Ru 4d": {"electrons_per_atom": 7.1, "centre_eV": -3.09, "lower_mark_eV": -5.6, "upper_mark_eV": -0.6}, "Rh 4d": {"electrons_per_atom": 8.1, "centre_eV": -3.2, "lower_mark_eV": -5.7, "upper_mark_eV": -0.8}, "Pt 5d": {"electrons_per_atom": 8.9, "centre_eV": -3.85, "lower_mark_eV": -6.0, "upper_mark_eV": -1.0}}, "states_at_the_fermi_level_per_eV_per_atom": 1.11, "mean_states_per_eV_per_atom_in_ranges_from_the_fermi_level": {"−1.5 to 0 eV": 1.19, "−0.3 to 0 eV": 1.05, "0 to 0.3 eV": 1.24, "0 to 1.5 eV": 1.12}, "shares_at_the_fermi_level_percent": {"Rh 4d": 70, "Ru 4d": 20, "Pt 5d": 5, "the rest": 5}, "states_at_the_fermi_level_per_eV_per_atom_of_its_element": {"Ru 4d": 1.33, "Rh 4d": 1.03, "Pt 5d": 0.73}}, "ground_state": {"method": "r²SCAN", "program": "our DFT code", "energy_above_hull_meV_per_atom": 14, "magnetic_order": "none"}, "notes_on_the_results": {"notes": ["Within 1.5 eV of the Fermi level the density of states, per eV and atom and averaged over about 0.1 eV, is highest (1.68) at +0.50 eV. Within 1.5 eV of the Fermi level it is lowest (0.23) at the upper end of that range."]}, "run_times": {"this_property": ["Our DFT code, r²SCAN single point with density of states (12 atoms, 243 k-points, 1,734-point k-mesh for the density of states): 29 s on 16 vCPUs (Intel Xeon)."]}}